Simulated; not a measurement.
{"formula": "Rb2SrMgBi2", "space_group": "Pmc2_1", "property": "orbital make-up of the electronic states", "method": {"name": "r²SCAN+rVV10, with Löwdin's projections of the states", "program": "our DFT code", "known_error": "In our tests on 61 crystals, our DFT code and VASP agreed within 0.05 eV on a centre and 1 point on a share nine times in ten, but another choice of orbitals often changes a share by 10 to 60% of itself, and typically moves a centre by 0.1 eV, or by 0.3 for an early metal's d and 0.7 for a metal's p."}, "notes": ["Our DFT code projects the states on free atoms' orbitals, made orthogonal by Löwdin's method, and our own script averages over energy, so counts and shares are approximate.", "A shell's centre is the mean energy of the middle 80% of its filled states, over all its element's atoms, and its marks are the means around their 10% and 90% points. Its count includes its share of the bonds, so a formally empty shell has one too.", "Energies are from the valence-band top, and states are counted down to −17 eV. A shell may have gaps between its marks, so its centre is a mean and needn't be a level. Weight in a distant band can pull a mark far out, and the centre too.", "The shares of the highest filled and the lowest empty state are means over any states that are degenerate with them. Those within 0.3 eV can differ, since a flatter band nearby can outweigh that state.", "The empty d shell of Sr is projected on for the shares, and not for the counts.", "The d shell of Sr is wide enough to take in part of the neighbours' states, so its weight in the filled states can be too high.", "These states are calculated without spin–orbit coupling, which would split Bi 6p and Rb 4p, and could mix or swap the make-up of the band edges.", "The remaining notes are on the crystal's structure and ground state.", "The ground state's two gaps alone don't show whether spin–orbit coupling has inverted the bands.", "Without spin–orbit coupling, the gap in r²SCAN+rVV10 of a compound of Pb, Bi or Po can be far wider than the real one, as it is in PbTe and Bi₂Te₃.", "With spin–orbit coupling a gap in r²SCAN+rVV10 is usually too narrow, unless the bands are inverted, so it needn't be nearer the real one than the gap without."], "caution": "Some of these results are doubtful; see the notes after them.", "structure": {"cell": {"a": 5.146, "b": 10.293, "c": 8.354}, "sites": [["Rb", "2a", 0, 0.1589, 0], ["Rb", "2b", 0.5, 0.0753, 0.3033], ["Sr", "2a", 0, 0.4582, 0.3268], ["Mg", "2b", 0.5, 0.3305, 0.671], ["Bi", "2a", 0, 0.1982, 0.5787], ["Bi", "2b", 0.5, 0.3953, 0.0395]], "relaxed_in": "r²SCAN+rVV10", "starting_structure": "a calculated one from the Alexandria database"}, "values": {"filled_shells": {"Rb 4p": {"electrons_per_atom": 6.0, "centre_eV": -12.55, "lower_mark_eV": -12.9, "upper_mark_eV": -12.2}, "Bi 6s": {"electrons_per_atom": 1.8, "centre_eV": -9.86, "lower_mark_eV": -10.1, "upper_mark_eV": -9.3}, "Bi 6p": {"electrons_per_atom": 4.8, "centre_eV": -1.27, "lower_mark_eV": -2.8, "upper_mark_eV": -0.5}}, "shares_within_0.3_eV_of_the_valence_band_top_percent": {"Bi 6p": 88, "Sr 4d": 7, "the rest": 5}, "shares_within_0.3_eV_of_the_conduction_band_bottom_percent": {"Bi 6s": 18, "Bi 6p": 14, "Sr 4d": 6, "the rest": 62}, "shares_of_the_highest_filled_state_percent": {"Bi 6p": 90, "Sr 4d": 6, "the rest": 4}, "shares_of_the_lowest_empty_state_percent": {"Bi 6s": 23, "Bi 6p": 5, "Sr 4d": 3, "the rest": 69}}, "ground_state": {"method": "r²SCAN+rVV10", "program": "our DFT code", "energy_above_hull_meV_per_atom": 18, "magnetic_order": "none"}, "notes_on_the_results": {"notes": ["The highest energy at which Rb 4p holds most of the states is −12.18 eV, and the next band begins 1.85 eV above that.", "At the conduction-band bottom the band is so light that few k-points lie near it, so the shares within 0.3 eV of it may be off by 10 points.", "The rest of the states lies in shells that aren't named, such as most elements' outer s, or in no orbital, as between the atoms. At the conduction-band bottom it is so large that the named shells are a poor description. Most metals' empty p shells aren't projected on, so their neighbours' counts and shares take in part of that weight."]}, "run_times": {"this_property": ["Our DFT code, r²SCAN+rVV10 single point with density of states, 2 runs (12 atoms, 72 k-points, 462-point k-mesh for the density of states): 83 s to 1.7 min each on 16 vCPUs (Intel Xeon).", "Of these, the runs added for the analysis of the shells (methods run: r²SCAN+rVV10) used 22 vCPU-minutes.", "Of these, the runs added for the analysis of the band edges (methods run: r²SCAN+rVV10) used 27 vCPU-minutes.", "A calculation may also rest on runs that weren't added for it."]}}